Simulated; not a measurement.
{"formula": "V6RhAs", "space_group": "Pm-3", "property": "optical response and colour of a metal", "method": {"name": "r²SCAN", "program": "dft", "known_error": "In our tests on 21 metals, its reflectance near 633 nm missed the measured one by 4 percentage points in the median, but by 19 to 28 in copper, TiN and AuAl₂, and in an earlier test by 38 in VN."}, "notes": ["The spectrum is that of independent particles, without local fields or spin–orbit coupling. The free electrons' damping isn't calculated, but taken as 0.1 eV. The transitions between bands are smeared by 0.1 eV, and their lifetimes, which would smooth peaks and dips, are left out.", "A reflectance is a flat surface's at normal incidence, and the colour is that of its mirror reflection in daylight. They and ε are means over polarisations. The film is free-standing and has that mean ε, and the sunlight is AM1.5G. The sphere is far smaller than the wavelength, and a value for a range is a mean over photon energy.", "The lowest plasmon is taken as the first energy at which ε₁ rises through zero with an ε₂ under 2, or under 5 if that zero is sharp. The strongest peak of energy loss can lie far higher. Over 8 eV ε₁ often grazes zero, so the plasmon can be many eV wide, and another zero could have counted. Its energy hasn't been tested against measurement."], "structure": {"cell": {"a": 4.737}, "sites": [["V", "6f", 0.25, 0, 0.5], ["Rh", "1a", 0, 0, 0], ["As", "1b", 0.5, 0.5, 0.5]], "relaxed_in": "r²SCAN", "starting_structure": "a calculated one, made by putting other elements into a structure from the Materials Project or the Crystallography Open Database and relaxing it with the learned potential PET-OMat"}, "values": {"unscreened_plasma_energy_of_free_electrons_eV": 2.62, "lowest_plasmon_eV": 18.59, "interband_onset_eV": null, "reflectance_percent": {"450 nm": 62, "550 nm": 67, "633 nm": 69, "650 nm": 71}, "permittivity_at_633_nm": {"ε1": -13, "ε2": 35}, "interband_ε2": {"0.5 eV": 79, "0.75 eV": 55, "1 eV": 57, "1.25 eV": 59, "1.5 eV": 62, "2 eV": 34, "3 eV": 20, "5 eV": 11}, "plasmonic_quality_−ε1/ε2_at_633_nm": 0.38, "colour_CIELAB": {"L*": 85, "a*": 0, "b*": 4, "C*": 4}, "sunlight_absorbed_by_an_opaque_piece_percent": 33, "daylight_through_a_10_nm_film_percent": 13, "absorption_of_a_small_sphere_in_water_um2_per_um3": {"400 to 700 nm": 10, "700 to 1350 nm": 2.3}, "mean_interband_ε2_from_800_to_2500_nm": 60}, "ground_state": {"method": "r²SCAN", "program": "dft", "energy_above_hull_meV_per_atom": 61, "magnetic_order": "none"}, "notes_on_the_results": {"notes": ["The mean ε₁ first rises through zero at 0.62 eV, but with an ε₂ of 63 that is too damped to count as a plasmon. The lowest zero that is sharp, or has little loss, is the plasmon at 18.59 eV.", "The mean ε₂ of the transitions between bands is already over 1 at 0.3 eV, the lowest energy that is looked at, so no onset is given. A clear window, in which it stays under 1 just above the plasmon, is looked for only where the plasmon lies under 5 eV.", "The absorption of a small sphere of it in water has no strong, clear peak between 0.5 and 5 eV, but rises to 48 μm² per μm³ by 5 eV. The sphere's plasmon needs ε₁ near −3.5 and a small ε₂."]}, "run_times": {"this_property": ["r²SCAN single point with independent-particle optics (8 atoms, 9×9×9 k-mesh, 126 bands, k·p interpolation between the k-points): 51 s on 4 vCPUs (AMD EPYC)."]}}